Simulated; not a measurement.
{"formula": "Sc2FeIr9", "space_group": "P4/mmm", "property": "relaxed structure and formation energy", "method": {"name": "r²SCAN", "program": "dft", "known_error": "On magnetic metals in our tests, it missed measured formation enthalpies by 0.08 eV per atom and volumes by 2% on average. Its competing phases and elements may have used any of our builds. Put on one zero, their energies agreed within 0.13 meV per atom in nine of ten, but about one magnetic run in fifty ended in another state."}, "notes": ["A learned potential took the relaxation's first steps, and DFT finished it. No distortion of lower symmetry was looked for, except any that an order of spins or orbitals brings, so the crystal may be unstable against one.", "The values with spin–orbit coupling rest on a further run, with no atom moved and the spins started along c. All the others leave it out.", "The hull is built from a list of measured and predicted phases of these elements, in the same method. Most of those were relaxed by a learned potential and then loosely by DFT, which in a few left the potential's cell as it was.", "In our tests the cohesive energies of 22 transition metals missed by 0.4 eV per atom on average, and a compound carries its elements' errors in proportion.", "The states at the Fermi level are averaged over about 0.1 eV.", "A label such as Ir1 counts that element's sites, in the structure's order.", "The formation energy is relative to hcp Sc (ferromagnetic in r²SCAN, unlike the real metal; the moments lower that metal by about 40 meV per Sc atom), ferromagnetic bcc Fe and fcc Ir.", "Our list of phases has no other structure of this formula, so none was compared.", "r²SCAN puts the magnetic metals Cr, Fe and Co too low in energy beside many of their compounds, so one that has been made can seem unstable, most of all where that element is among its competing phases. In our tests, the formation energies of CoSb, Co₂P, Zr₂Co, HfCo₂, FeGe, FeSi and Cr₃Si lay about 0.1 to 0.2 eV per atom above measured ones, but those of Pt's alloys with Cr or Fe (CrPt₃, FePt, FePt₃ and Fe₃Pt) lay about as far below.", "r²SCAN can give a metal moments that are too large, or that the real one lacks, and can choose the wrong order."], "values": {"formation_energy_eV_per_atom": -0.469, "energy_above_hull_meV_per_atom": 27, "cohesive_energy_eV_per_atom": 6.87, "band_gap_eV": 0.0, "states_at_fermi_level_per_eV_per_atom": 0.86, "unenhanced_sommerfeld_coefficient_mJ_per_K2_per_mol_of_atoms": 2.04, "density_g_per_cm3": 17.75, "volume_Å3_per_atom": 14.63, "magnetic_order": "antiferromagnetic", "kind_of_order_is_decided_in_this_method": true, "net_moment_μB_per_formula_unit": 0.0, "formation_energy_with_spin_orbit_eV_per_atom": -0.466, "band_gap_with_spin_orbit_eV": 0.0, "states_at_fermi_level_with_spin_orbit_per_eV_per_atom": 0.88, "dimensions_of_bonding": 3, "is_polar": false, "nearest_neighbours_Å": {"Fe–Ir": 2.67, "Ir–Ir": 2.67, "Sc–Ir": 2.74}, "neighbours": {"Sc": "12 Ir (4 at 2.74, 4 at 2.76 and 4 at 2.81 Å) [cuboctahedron]", "Fe": "12 Ir (8 at 2.67 and 4 at 2.74 Å) [cuboctahedron]", "Ir1": "8 Ir at 2.67 Å and 4 Fe at 2.74 Å [cuboctahedron]", "Ir2": "8 Ir (4 at 2.74 and 4 at 2.77 Å) and 4 Sc at 2.76 Å [cuboctahedron]", "Ir3": "4 Sc at 2.74 Å and 8 Ir (4 at 2.77 and 4 at 2.80 Å) [cuboctahedron]", "Ir4": "2 Fe at 2.67 Å, 8 Ir (2 at 2.67, 4 at 2.74 and 2 at 2.80 Å) and 2 Sc at 2.81 Å [cuboctahedron]"}, "shortest_distances_of_other_pairs_Å": {"Sc–Fe": 3.87, "Sc–Sc": 3.88, "Fe–Fe": 3.88}, "lowest_mixture_of_other_formulas": [{"formula": "ScIr7", "space_group": "Fm-3m", "share_of_atoms": 0.533, "formation_energy_eV_per_atom": -0.389, "structure_is_from": "Alexandria"}, {"formula": "ScIr2", "space_group": "P6_3/mmc", "share_of_atoms": 0.3, "formation_energy_eV_per_atom": -0.848, "structure_is_from": "OQMD"}, {"formula": "FeIr", "space_group": "Pm-3m", "share_of_atoms": 0.167, "formation_energy_eV_per_atom": -0.2, "structure_is_by_analogy": true}], "energy_above_that_mixture_meV_per_atom": 27}, "structure": {"cell": {"a": 3.876, "c": 11.685}, "sites": [["Sc", "2g", 0, 0, 0.3314], ["Fe", "1a", 0, 0, 0], ["Ir", "1c", 0.5, 0.5, 0], ["Ir", "2e", 0, 0.5, 0.5], ["Ir", "2h", 0.5, 0.5, 0.3309], ["Ir", "4i", 0, 0.5, 0.1577]], "relaxed_in": "r²SCAN", "before_relaxation": {"source": "a calculated one from the Alexandria database", "space_group": "P4/mmm", "cell": {"a": 3.898, "c": 11.779}, "sites": [["Sc", "2g", 0, 0, 0.3314], ["Fe", "1a", 0, 0, 0], ["Ir", "1c", 0.5, 0.5, 0], ["Ir", "2e", 0, 0.5, 0.5], ["Ir", "2h", 0.5, 0.5, 0.3306], ["Ir", "4i", 0, 0.5, 0.1576]]}}, "notes_on_the_results": {"notes": ["The ScIr₂ in the mixture lies 37 meV per atom below a measured form, which is in space group Fd-3m (COD 2310175)."]}, "run_times": {"relaxation_and_ground_state": ["The learned potential PET-OMat, first guess at the structure, which DFT may not use (12 atoms): 8 s on 4 vCPUs (AMD EPYC).", "r²SCAN single point, 3 runs (12 atoms): from 10 s (256 k-points, light settings) to 21 s (256 k-points, spin-polarised, light settings) on 4 vCPUs (AMD EPYC), summing to 45 s.", "r²SCAN single point, 8 runs (spin-polarised): from 13 s (24 atoms, 128 k-points, light settings) to 60 s (24 atoms, 320 k-points) on 16 vCPUs (AMD EPYC), summing to 3.0 min.", "r²SCAN relaxation, 2 runs (spin-polarised, 4 steps): 15 s (12 atoms, 256 k-points) and 45 s (24 atoms, 120 k-points) on 16 vCPUs (AMD EPYC).", "r²SCAN single point with band energies (24 atoms, 320 k-points, bands at 113 k-points, spin-polarised): 96 s on 16 vCPUs (AMD EPYC).", "r²SCAN single point with density of states (24 atoms, 60 k-points, 480-point k-mesh for the density of states, spin-polarised): 39 s on 16 vCPUs (AMD EPYC).", "r²SCAN+SOC single point with density of states (24 atoms, 60 k-points, 480-point k-mesh for the density of states): 2.4 min on 16 vCPUs (AMD EPYC).", "Together these used 2.4 vCPU-hours."]}}